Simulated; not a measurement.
{"material": "amorphous SiO₂/largely crystalline HfO₂ with an oxide layer of 50% Li and 50% P", "family": "dipole layers between amorphous silica and largely crystalline hafnia", "design": {"dopant": "Li", "codopant": "P", "share": 50}, "added_cations_1e14_per_cm2": {"Li": 3.63, "P": 3.63}, "method": "Learned potentials made this structure. NEP89 quenched the two films, and PET-MAD relaxed them, and then, with every mass set to 25 u, melted the middle of the stack at 5000 K, held it at 3200 K for 4.5 ps, cooled it to 1400 K in 9 ps and then to 100 K, and relaxed it. r²SCAN at 500 eV (PAW, Γ point, dipole correction) then relaxed it for up to 12 steps, towards 0.12 eV/Å. Atoms tagged 0 stayed where the potentials put them, and those tagged 2 moved as one body. The undoped stacks' and crystalline oxides' values were calculated beforehand in the DFT code, with the same PAW files. A threshold shift is the vacuum step of a blank, which is the same stack with a layer of HfO₂, less this stack's. In trials with P alone, no chain of bonds joined the silica to the hafnia in 3 of 16 cells. The shift of such a cell is that of two separate faces with the oxide between them, and not of a bonded gate stack.", "check_against_measurements": "This method missed its check: for six elements, differences between mean shifts were 0.32 V off, where 0.25 was allowed and predicting no change gives 0.44. That supports a large change's direction, and not its size. The other quantities are unchecked. No measured shift was compared for Li. No measured shift was compared for P.", "limits": "There is no silicon channel, gate metal or fixed charge, and the layer was put at the interface by hand. The potentials have no explicit long-range electrostatics. PET-MAD's energies favour large dipoles more than r²SCAN's do, so it probably exaggerates differences between layers. The slab's free faces can set its gap. The melt's height is fixed by an assumed volume for each oxide, which the added thickness mostly repeats.", "note": "This is one small glass. Its step scatters from glass to glass by 0.6 to 1.2 V, depending on the layer, so only the mean of many is a prediction. A state's shares are as the DFT code divides it among the atoms, and another division would give other shares.", "zero_of_the_shifts": "The blank only adds HfO₂ to HfO₂, which should shift nothing, yet its vacuum step lies 0.26 ± 0.05 V from that of the stack with no layer, for an unknown cause. So the zero of these shifts is unsure by about that much, and those from the blank were mostly more negative than the measured ones.", "threshold_shift_of_all_cells_V": {"mean": -0.717, "standard_error": 0.1, "cells": 127, "mean_from_the_stack_with_no_layer": -0.445}, "r2SCAN": {"vacuum_step_hafnia_less_silica_eV": -0.398, "slab_gap_eV": 4.111, "highest_filled_state_shares": {"O": 0.95, "Si": 0.0, "Hf": 0.05, "P": 0.0, "Li": 0.0}, "lowest_empty_state_shares": {"O": 0.43, "Si": 0.0, "Hf": 0.57, "P": 0.0, "Li": 0.0}, "threshold_shift_V": -1.425, "largest_force_left_eV_per_angstrom": 0.085, "dopants": {"Li": {"effective_coordination_number": 3.55, "oxygen_bond_angstrom": 2.005, "share_of_its_oxygens_on_Si": 0.33, "share_of_its_oxygens_on_Hf": 0.42}, "P": {"effective_coordination_number": 3.91, "oxygen_bond_angstrom": 1.536, "share_of_its_oxygens_on_Si": 0.07, "share_of_its_oxygens_on_Hf": 0.6}}, "Si_O_Si_bridges": 45, "oxygens_on_one_Si": 6, "O_O_bonds": 0}, "structure_from_the_learned_potentials": {"cell_angstrom": [10.5, 10.5, 29.0], "elements": "O O Si O O O O O O Si Si Si Si O O Si O Si O O O Si Si O O Si O O Si O O O O Si O Si Si O O Si O O O O O O O O Si O O O Si O O O O Si Si Si Si O Si Si O O O O O Si O O Hf O O Hf O Hf Hf O O O Hf Hf O O Hf O Hf O Hf O O O Hf O Hf O O O O O Hf O O O O O O O O O O O O O O O O Hf O O Hf Hf O O O Hf O O Hf Hf O O O Hf O O Hf Hf O Hf Hf Hf O P Li Li O Li P Li P O O O O O O O O O O P", "tags": "11001001010010001110111011101010100111100110100101100101011000010011101021212121212121112222221211111221222211121111211111121122221122221221212211111111111111111111", "positions_angstrom": [[9.595, 1.766, 11.928], [4.345, 8.511, 9.987], [0.344, 5.976, 6.299], [9.718, 9.804, 5.488], [2.949, 2.321, 8.832], [4.152, 6.838, 7.986], [7.251, 0.693, 5.372], [8.756, 4.363, 11.705], [0.529, 8.757, 7.606], [6.645, 9.37, 12.69], [0.458, 9.596, 8.978], [3.5, 6.407, 6.559], [4.871, 5.038, 11.768], [6.832, 5.11, 6.849], [0.654, 3.058, 8.031], [5.507, 4.121, 6.718], [6.944, 10.432, 9.841], [9.242, 8.414, 11.143], [7.896, 5.448, 9.259], [6.113, 8.684, 7.992], [1.201, 2.378, 10.656], [4.345, 2.912, 9.446], [7.923, 5.511, 10.861], [4.323, 5.068, 6.102], [8.199, 6.943, 14.209], [1.524, 9.341, 11.674], [4.834, 4.57, 13.309], [5.189, 3.599, 8.226], [1.362, 2.056, 9.063], [5.562, 2.706, 5.846], [6.403, 5.489, 11.375], [8.28, 10.356, 7.575], [6.154, 0.343, 12.274], [6.818, 10.139, 8.258], [4.544, 0.043, 5.456], [0.695, 1.812, 12.096], [0.441, 2.938, 14.96], [5.559, 8.296, 12.224], [9.563, 9.113, 9.731], [5.759, 1.071, 6.009], [3.595, 9.379, 7.606], [3.943, 6.365, 11.563], [4.97, 1.584, 10.148], [9.48, 6.137, 7.229], [1.342, 0.33, 12.268], [8.721, 3.647, 7.579], [3.735, 7.748, 5.597], [1.627, 9.294, 10.054], [0.486, 8.895, 5.972], [7.262, 2.373, 11.004], [8.778, 6.875, 11.151], [1.92, 6.02, 6.777], [4.563, 8.34, 8.41], [7.85, 2.662, 13.617], [1.916, 9.595, 5.527], [4.273, 3.987, 10.67], [0.292, 7.362, 5.403], [4.164, 7.946, 11.488], [6.326, 1.077, 10.823], [8.717, 0.44, 6.104], [3.476, 9.358, 5.978], [0.119, 4.393, 5.82], [10.071, 3.192, 6.814], [8.348, 2.796, 12.138], [9.642, 1.796, 6.102], [0.574, 0.648, 8.602], [0.122, 8.552, 12.027], [2.885, 8.668, 12.208], [10.077, 1.594, 15.488], [8.234, 5.179, 7.716], [8.159, 9.158, 12.106], [5.866, 0.78, 7.605], [6.61, 5.898, 22.101], [0.236, 3.412, 18.99], [4.861, 7.011, 21.81], [7.054, 6.923, 18.208], [6.608, 4.525, 23.574], [4.992, 4.725, 19.288], [1.362, 3.234, 23.202], [6.592, 0.546, 19.988], [3.112, 4.525, 23.572], [10.253, 6.849, 16.375], [8.361, 8.484, 23.197], [5.159, 4.816, 15.278], [1.364, 9.74, 21.615], [0.063, 9.036, 15.211], [8.89, 4.08, 19.235], [8.701, 8.023, 19.03], [3.11, 5.898, 22.099], [3.11, 9.775, 23.573], [10.111, 0.651, 22.097], [10.111, 4.528, 23.574], [3.111, 2.084, 23.628], [6.611, 7.334, 23.626], [1.449, 10.159, 19.511], [1.362, 4.489, 21.618], [10.334, 10.45, 16.742], [5.64, 5.55, 17.583], [3.403, 5.64, 16.102], [6.637, 1.417, 15.798], [2.716, 8.695, 19.705], [8.359, 4.489, 21.619], [8.361, 3.234, 23.201], [8.628, 10.486, 17.562], [10.111, 2.086, 23.626], [3.11, 7.334, 23.624], [4.861, 1.763, 21.811], [10.111, 7.337, 23.625], [1.801, 6.279, 17.914], [0.498, 6.861, 14.013], [3.894, 7.732, 17.505], [8.359, 9.739, 21.613], [4.905, 1.063, 17.543], [6.163, 8.576, 19.006], [4.631, 2.877, 15.809], [10.015, 0.257, 19.98], [8.36, 7.014, 21.81], [3.625, 6.101, 19.929], [6.222, 3.175, 19.516], [4.427, 7.943, 19.817], [3.11, 0.832, 19.966], [3.598, 3.269, 18.806], [8.187, 9.917, 19.425], [6.61, 0.648, 22.101], [8.696, 5.67, 17.948], [10.102, 5.768, 19.999], [10.11, 9.777, 23.567], [1.362, 8.484, 23.198], [4.86, 9.736, 21.616], [1.362, 1.766, 21.811], [4.969, 1.637, 19.409], [10.344, 6.959, 18.467], [4.862, 4.487, 21.616], [6.612, 2.084, 23.627], [6.611, 9.775, 23.572], [4.861, 8.482, 23.2], [0.537, 8.96, 18.078], [8.36, 1.765, 21.81], [3.11, 0.649, 22.102], [8.086, 2.816, 15.659], [1.36, 7.014, 21.809], [1.784, 2.881, 17.998], [10.11, 5.9, 22.102], [4.862, 3.233, 23.199], [6.837, 9.058, 14.3], [2.85, 6.778, 16.933], [9.609, 5.503, 13.546], [9.462, 8.403, 13.673], [9.792, 4.08, 14.972], [4.324, 9.137, 15.984], [0.588, 7.56, 15.315], [8.816, 5.561, 15.94], [5.115, 1.413, 16.02], [8.437, 3.045, 17.646], [2.081, 7.738, 15.849], [6.531, 5.977, 19.976], [7.323, 7.818, 16.382], [1.04, 2.67, 13.445], [7.079, 4.502, 15.548], [4.389, 0.343, 15.263], [1.32, 0.937, 17.797], [1.568, 3.235, 16.078], [5.673, 6.86, 14.792], [7.008, 7.582, 14.902]]}, "structure_after_r2SCAN": {"cell_angstrom": [10.5, 10.5, 29.0], "elements": "O O Si O O O O O O Si Si Si Si O O Si O Si O O O Si Si O O Si O O Si O O O O Si O Si Si O O Si O O O O O O O O Si O O O Si O O O O Si Si Si Si O Si Si O O O O O Si O O Hf O O Hf O Hf Hf O O O Hf Hf O O Hf O Hf O Hf O O O Hf O Hf O O O O O Hf O O O O O O O O O O O O O O O O Hf O O Hf Hf O O O Hf O O Hf Hf O O O Hf O O Hf Hf O Hf Hf Hf O P Li Li O Li P Li P O O O O O O O O O O P", "tags": "11001001010010001110111011101010100111100110100101100101011000010011101021212121212121112222221211111221222211121111211111121122221122221221212211111111111111111111", "positions_angstrom": [[9.661, 1.791, 11.814], [4.336, 8.51, 9.979], [0.344, 5.976, 6.299], [9.718, 9.804, 5.488], [2.976, 2.296, 8.756], [4.152, 6.838, 7.986], [7.251, 0.693, 5.372], [8.768, 4.367, 11.654], [0.529, 8.757, 7.606], [6.654, 9.388, 12.657], [0.458, 9.596, 8.978], [3.5, 6.407, 6.559], [4.875, 5.028, 11.736], [6.832, 5.11, 6.849], [0.654, 3.058, 8.031], [5.507, 4.121, 6.718], [6.933, 10.424, 9.835], [9.238, 8.424, 11.112], [7.894, 5.448, 9.245], [6.113, 8.684, 7.992], [1.297, 2.381, 10.613], [4.339, 2.904, 9.431], [7.922, 5.521, 10.845], [4.323, 5.068, 6.102], [8.256, 6.921, 14.044], [1.53, 9.33, 11.652], [4.865, 4.514, 13.253], [5.189, 3.599, 8.226], [1.393, 2.045, 9.027], [5.562, 2.706, 5.846], [6.4, 5.494, 11.337], [8.28, 10.356, 7.575], [6.166, 0.367, 12.261], [6.818, 10.139, 8.258], [4.544, 0.043, 5.456], [0.754, 1.818, 12.034], [0.51, 2.936, 14.865], [5.568, 8.318, 12.184], [9.559, 9.123, 9.702], [5.759, 1.071, 6.009], [3.595, 9.379, 7.606], [3.953, 6.364, 11.56], [4.963, 1.587, 10.15], [9.48, 6.137, 7.229], [1.359, 0.323, 12.229], [8.721, 3.647, 7.579], [3.735, 7.748, 5.597], [1.634, 9.272, 10.032], [0.486, 8.895, 5.972], [7.297, 2.362, 10.923], [8.777, 6.886, 11.108], [1.92, 6.02, 6.777], [4.563, 8.34, 8.41], [7.9, 2.591, 13.522], [1.916, 9.595, 5.527], [4.253, 3.996, 10.631], [0.292, 7.362, 5.403], [4.169, 7.943, 11.48], [6.329, 1.084, 10.808], [8.717, 0.44, 6.104], [3.476, 9.358, 5.978], [0.119, 4.393, 5.82], [10.071, 3.192, 6.814], [8.392, 2.784, 12.051], [9.642, 1.796, 6.102], [0.574, 0.648, 8.602], [0.116, 8.56, 11.992], [2.887, 8.66, 12.195], [10.166, 1.573, 15.356], [8.234, 5.179, 7.716], [8.157, 9.183, 12.049], [5.866, 0.78, 7.605], [6.702, 5.864, 21.933], [0.33, 3.36, 18.851], [4.953, 6.977, 21.642], [7.166, 6.876, 18.078], [6.701, 4.49, 23.405], [5.08, 4.688, 19.132], [1.455, 3.2, 23.033], [6.692, 0.511, 19.817], [3.204, 4.491, 23.404], [10.347, 6.798, 16.22], [8.453, 8.45, 23.029], [5.256, 4.776, 15.209], [1.456, 9.705, 21.446], [0.166, 8.98, 15.056], [8.986, 4.041, 19.102], [8.805, 7.992, 18.87], [3.202, 5.864, 21.931], [3.202, 9.74, 23.405], [10.203, 0.617, 21.929], [10.203, 4.493, 23.406], [3.203, 2.05, 23.46], [6.703, 7.3, 23.458], [1.551, 10.126, 19.348], [1.454, 4.454, 21.449], [10.448, 10.398, 16.583], [5.741, 5.509, 17.425], [3.491, 5.593, 15.994], [6.7, 1.351, 15.668], [2.836, 8.677, 19.557], [8.451, 4.455, 21.45], [8.453, 3.2, 23.033], [8.744, 10.455, 17.389], [10.203, 2.052, 23.457], [3.202, 7.299, 23.456], [4.953, 1.728, 21.643], [10.203, 7.303, 23.457], [1.897, 6.275, 17.781], [0.589, 6.802, 13.857], [3.984, 7.723, 17.34], [8.451, 9.704, 21.445], [4.972, 0.992, 17.406], [6.266, 8.538, 18.836], [4.71, 2.838, 15.716], [10.109, 0.224, 19.816], [8.452, 6.979, 21.642], [3.731, 6.077, 19.767], [6.312, 3.145, 19.376], [4.538, 7.921, 19.67], [3.192, 0.817, 19.798], [3.702, 3.241, 18.662], [8.288, 9.885, 19.254], [6.703, 0.614, 21.933], [8.801, 5.616, 17.795], [10.195, 5.732, 19.834], [10.202, 9.743, 23.399], [1.454, 8.45, 23.029], [4.953, 9.702, 21.448], [1.454, 1.731, 21.642], [5.069, 1.606, 19.263], [10.438, 6.917, 18.304], [4.954, 4.452, 21.447], [6.704, 2.05, 23.459], [6.704, 9.741, 23.404], [4.954, 8.448, 23.032], [0.637, 8.924, 17.917], [8.453, 1.731, 21.642], [3.203, 0.614, 21.933], [8.162, 2.741, 15.563], [1.453, 6.98, 21.641], [1.881, 2.832, 17.879], [10.202, 5.865, 21.933], [4.954, 3.199, 23.031], [6.877, 9.031, 14.248], [2.943, 6.753, 16.792], [9.699, 5.462, 13.442], [9.495, 8.374, 13.611], [9.848, 4.059, 14.862], [4.378, 9.154, 15.937], [0.685, 7.502, 15.156], [8.886, 5.505, 15.817], [5.18, 1.368, 15.89], [8.516, 2.984, 17.532], [2.177, 7.68, 15.683], [6.627, 5.941, 19.82], [7.442, 7.734, 16.251], [1.118, 2.689, 13.355], [7.171, 4.432, 15.433], [4.434, 0.327, 15.114], [1.414, 0.896, 17.636], [1.633, 3.242, 15.982], [5.754, 6.805, 14.672], [7.079, 7.534, 14.782]]}, "run_times": ["melt and quench of 2 cells with the learned potential PET-MAD, 64 runs (164 atoms): 2,331 to 5,961 s each on 4 vCPUs (AMD EPYC, Intel Xeon).", "r²SCAN relaxation, 128 runs (164 atoms): 110 to 1,378 s each on 16 vCPUs (AMD EPYC, Intel Xeon).", "HSE06 single point, 4 runs (164 atoms): 411 to 694 s each on 16 vCPUs (AMD EPYC, Intel Xeon)."]}